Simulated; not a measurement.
{"formula": "BaLaCuS3", "space_group": "Pnma", "property": "effective masses", "method": {"name": "r²SCAN+rVV10 without spin–orbit coupling or phonons, as the bare bands' conductivity masses, averaged over each edge's carriers at 300 K", "program": "The DFT code and BoltzTraP2 26.3.1", "known_error": "In our tests against HSE06 with spin–orbit coupling, r²SCAN's mean masses were 8% off for the electrons of 12 semiconductors and 13% off for the holes of nine, which were mostly too light."}, "notes": ["A carrier's mass is the harmonic mean over directions.", "The distance to the next band is the least at one k-point, among the states within 0.1 eV of the edge.", "The remaining notes are on the crystal's structure and ground state.", "A crystal with this formula and space group has been made, but this one began from another, predicted structure, and needn't have the same arrangement of atoms.", "r²SCAN+rVV10 puts Cu's and Ag's filled d levels too high, so such a compound's gap is typically 0.6 to 1.1 eV too narrow, and can close."], "caution": "The crystal's structure or ground state is in some doubt; see the notes after the results.", "values": {"electron_mass_mₑ": 0.67, "electron_masses_by_direction_mₑ": {"along b": 0.41, "along a": 0.95, "along c": 0.96}, "electron_density_of_states_mass_mₑ": 0.73, "effective_density_of_conduction_states_at_300_K_per_cm3": 1.6e+19, "conduction_bottom_at": "Γ", "distance_to_the_next_conduction_band_eV": 0.33, "hole_mass_mₑ": 1.6, "hole_masses_by_direction_mₑ": {"along c": 1.1, "along b": 1.6, "along a": 3.1}, "hole_density_of_states_mass_mₑ": 1.6, "effective_density_of_valence_states_at_300_K_per_cm3": 5e+19, "valence_top_at": "Γ", "distance_to_the_next_valence_band_eV": 0.0}, "structure": {"cell": {"a": 10.907, "b": 4.132, "c": 13.128}, "sites": [["Ba", "4c", 0.2086, 0.25, 0.0073], ["La", "4c", 0.4887, 0.25, 0.7748], ["Cu", "4c", 0.2642, 0.25, 0.2836], ["S", "4c", 0.1051, 0.25, 0.4024], ["S", "4c", 0.2475, 0.25, 0.6867], ["S", "4c", 0.4487, 0.25, 0.3726]], "relaxed_in": "r²SCAN+rVV10", "starting_structure": "a calculated one from the Open Quantum Materials Database"}, "ground_state": {"method": "r²SCAN+rVV10", "program": "dft", "energy_above_hull_meV_per_atom": 14, "magnetic_order": "none"}, "notes_on_the_results": {"notes": ["The remaining notes are on the crystal's structure and ground state.", "The crystal lies 14 meV per atom above another structure of this formula, one from the Materials Project in space group Pnma too but with its atoms arranged differently."]}, "run_times": {"this_property": ["r²SCAN+rVV10 single point with band energies, 6 runs (24 atoms, 20 k-points): from 15 s (bands at 28 k-points) to 67 s (bands at 320 k-points) on 16 vCPUs (AMD EPYC), summing to 4.2 min.", "BoltzTraP2, band interpolation and Boltzmann transport (24 atoms, 13 bands, 390 irreducible k-points): 9 s on 4 vCPUs (AMD EPYC).", "Together these used 67 vCPU-minutes."]}}